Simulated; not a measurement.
{"property": "how strain changes a hop's barrier", "host": "zinc-blende ZnSe", "formula": "ZnSe", "defect": "an interstitial Ru", "symbol": "Ru_i", "method": "Plane-wave PAW DFT, in a supercell of 256 sites with one k-point away from Γ, Gaussian smearing of 0.01 eV and no symmetry, at 0 K and without vibrations, dispersion or spin–orbit coupling. The starts are the lowest form and the highest saddle of the lowest path for long-range travel that a search with elastic bands had found in r²SCAN, without strain and with an older build. r²SCAN relaxed the atoms to 0.005 eV/Å without strain, and to 0.01 at each strain of the series. The saddle, to twice those forces, came from a minimum-mode search that tested its curvature and order once but not its ends, and was mostly followed by relaxations across that mode and our own Newton steps along it. HSE06 and PBEsol each moved the atoms again, without strain. Each method has its own lattice and elastic constants, and its cutoff's middle is 450 eV in r²SCAN, 390 eV in HSE06 and 390 eV in PBEsol. Each relaxed cell was searched for lower electronic states, with an open shell's net spin held. A strained one starts from the unstrained structure and magnetic order, so another form may come lower under strain. Dipoles come from the stress less the perfect supercell's, averaged over the defect's own symmetry. Charged formation energies have Kumagai and Oba's correction, with r²SCAN's static permittivity and its slope in the strain. Their dipoles take the band edge's own slope, in place of the program's estimated offset. A barrier is a plain difference of energies.", "known_error": "This kind missed its check against measurements. The main methods missed five measured migration volumes, all small, by 93% of their mean size on average. Only one was in a host with a gap, germanium, where r²SCAN has the right sign but over twice the size. No saddle's anisotropy was checked. A migration volume can depend on the supercell's size, mostly in oxides and Ge. In r²SCAN a larger supercell changed 13 of 77 migration volumes by over 10% and 0.5 Å³, with a median of 19% among those. Ten of them were among the 32 in oxides, and two among the five in Ge.", "definitions": "Strain and stress are positive in tension. The conventional cell's a lies along x and its b in the plane of x and y, and tensors are listed as xx, yy, zz, yz, xz and xy. The elastic dipole is minus the formation energy's slope in the strain, with the atoms' chemical potentials fixed. The relaxation volume is that energy's slope in the pressure, where 1 Å³ is 6.24 meV/GPa. It's the crystal's change of volume at a fixed number of sites. An atom's listed neighbours are only its nearest, and may leave out bonds that are over about a tenth longer. A charged defect's values depend on where its electrons go, and have the Fermi level tied to the valence band's top unless they name the conduction band. Where a strain splits either edge, dipoles and slopes take its mean. The barrier is the saddle's energy over the lowest form's, which needn't lie beside it, and leaves out the defect's formation. The migration dipole is the saddle's less the mean over the lowest form's orientations, and a positive migration volume means that pressure raises the barrier. Under biaxial strain the crystal is a film on the named plane with a free face, and under uniaxial stress a bar along the named direction with free sides, both by linear elasticity. Slopes are for the printed orientation under each equivalent plane or direction. The series takes at each sign the one that lowers the energy most, as if the defect could turn, and does so for the form and the saddle separately, so it gives the easiest copy of this hop, which needn't be enough for long-range travel. The barrier's slopes hold only while a strain splits the lowest form's orientations by less than kT.", "notes": ["By the search, a change of spin on the way could lower the barrier.", "This charge needn't be the stable one at a given Fermi level.", "In r²SCAN the program doubted the state or energy of the saddle (changed_orbitals).", "In r²SCAN the search for lower electronic states lowered the saddle by 0.09 eV, and the values are for that lower state."], "host_crystal": {"space_group": "F-43m", "a_b_c_Å": {"r²SCAN": [5.667, 5.667, 5.667], "HSE06": [5.701, 5.701, 5.701], "PBEsol": [5.634, 5.634, 5.634]}, "volume_per_atom_Å3": {"r²SCAN": 22.74, "HSE06": 23.16, "PBEsol": 22.35}, "bulk_modulus_GPa": {"r²SCAN": 65, "HSE06": 62, "PBEsol": 65}, "elastic_constants_in_r²SCAN_GPa": {"C11": 90, "C12": 53, "C44": 41}, "band_gap_eV": {"r²SCAN": 1.88, "HSE06": 2.34, "PBEsol": 1.24}, "gap_under_pressure_meV_per_GPa": {"r²SCAN": 65.6, "HSE06": 72.1, "PBEsol": 60.9}}, "lowest_form": {"charge": 2, "net_spin_μB": 0, "structure_in_r²SCAN": {"point_group_within_0.04_Å": "-43m", "in_words": "One Ru lies between the sites, with 4 Zn at 2.71 Å and 6 Se at 2.73 Å.", "nearest_atoms_Å": ["Ru 0.00 0.00 0.00", "Zn -1.56 -1.56 1.56", "Zn 1.56 -1.56 -1.56", "Zn 1.56 1.56 1.56", "Zn -1.56 1.56 -1.56", "Se 0.00 0.00 2.73", "Se 0.00 0.00 -2.73", "Se 0.00 -2.73 0.00", "Se 2.73 0.00 0.00", "Se -2.73 0.00 0.00", "Se 0.00 2.73 0.00"]}, "Bader_charges_and_volumes_in_r²SCAN": "Ru +0.36 e and 16.9 Å³; the perfect host's Se -0.84 e and 30.9 Å³; the perfect host's Zn +0.84 e and 14.6 Å³", "elastic_dipole_eV": {"r²SCAN": [4.5, 4.5, 4.5, 0.0, 0.0, 0.0], "HSE06": [3.6, 3.6, 3.6, 0.0, 0.0, 0.0], "PBEsol": [3.7, 3.7, 3.7, 0.0, 0.0, 0.0]}, "relaxation_volume_Å3": {"r²SCAN": 10.9, "HSE06": 9.4, "PBEsol": 9.1}, "relaxation_volume_with_the_Fermi_level_at_the_conduction_band_Å3": {"r²SCAN": 32.0, "HSE06": 32.5, "PBEsol": 28.6}}, "saddle": {"charge": 2, "net_spin_μB": 2, "structure_in_r²SCAN": {"point_group_within_0.04_Å": "1", "in_words": "One Ru has 3 Se at 2.42 to 2.45 Å and 1 Zn at 2.47 Å, and lies 1.05 Å from a site of Zn, which in the perfect crystal has 4 neighbours at a mean 2.45 Å. One Zn lies between the sites, with 1 Se at 2.32 Å, 1 Ru at 2.47 Å and 1 Se at 2.52 Å. The host's other largest moves are Se by 0.47 Å, Se by 0.42 Å, Zn by 0.32 Å and Zn by 0.31 Å. The largest moments, in μB, are 1.60 on Ru and 0.10 on Se.", "nearest_atoms_Å": ["Zn -0.58 0.20 -1.07", "Ru 0.58 -0.20 1.07", "Se -1.84 2.15 -0.98", "Se 1.23 1.85 2.19", "Se -1.47 -0.95 2.15", "Se 1.48 -1.24 -0.96", "Zn -3.26 0.55 -2.24", "Zn -0.20 -2.65 -2.31"]}, "Bader_charges_and_volumes_in_r²SCAN": "Ru +0.37 e and 21.4 Å³; Zn +0.68 e and 15.0 Å³", "elastic_dipole_eV": {"r²SCAN": [10.3, 11.5, 11.9, -1.6, 1.3, -3.7], "HSE06": [9.5, 11.3, 11.8, -0.9, 1.9, -3.2], "PBEsol": [9.2, 10.7, 10.3, -1.9, 1.8, -3.6]}, "relaxation_volume_Å3": {"r²SCAN": 27.6, "HSE06": 28.0, "PBEsol": 24.8}, "relaxation_volume_with_the_Fermi_level_at_the_conduction_band_Å3": {"r²SCAN": 48.6, "HSE06": 51.1, "PBEsol": 44.4}}, "hop": {"largest_moves_between_its_ends": "Zn by (0.1, -0.2, -2.6) Å and Ru by (-1.1, 1.3, -1.6) Å", "barrier_eV": {"r²SCAN": 1.72, "HSE06": 1.85, "PBEsol": 1.99}, "migration_dipole_eV": {"r²SCAN": [5.9, 7.0, 7.4, -1.6, 1.3, -3.7], "HSE06": [5.8, 7.7, 8.2, -0.9, 1.9, -3.2], "PBEsol": [5.5, 7.0, 6.7, -1.9, 1.8, -3.6]}, "migration_volume_Å3": {"r²SCAN": 16.6, "HSE06": 18.6, "PBEsol": 15.8}, "slopes_of_the_barrier": {"meV_per_%_of_biaxial_strain": {"(0 0 1)": {"r²SCAN": -42, "HSE06": -41, "PBEsol": -46}, "(0 1 0)": {"r²SCAN": -51, "HSE06": -52, "PBEsol": -38}, "(1 0 0)": {"r²SCAN": -75, "HSE06": -91, "PBEsol": -71}}, "meV_per_%_of_strain_under_uniaxial_stress": {"[1 1 0]": {"r²SCAN": 15, "HSE06": 11, "PBEsol": 12}, "[1 -1 0]": {"r²SCAN": -58, "HSE06": -52, "PBEsol": -59}, "[1 0 -1]": {"r²SCAN": -13, "HSE06": -7, "PBEsol": -1}, "[0 1 1]": {"r²SCAN": -22, "HSE06": -37, "PBEsol": -17}, "[0 1 -1]": {"r²SCAN": -54, "HSE06": -55, "PBEsol": -55}, "[1 0 1]": {"r²SCAN": -38, "HSE06": -45, "PBEsol": -37}}}, "classical_rates_with_an_assumed_prefactor_of_1e13_per_s": {"at_400_°C": {"log10_of_hops_per_s": {"r²SCAN": 0.1, "HSE06": -0.8, "PBEsol": -1.9}, "factor_at_1_GPa_of_pressure": {"r²SCAN": 0.17, "HSE06": 0.14, "PBEsol": 0.18}, "range_of_the_methods_in_decades": 2.0}}}, "agreement_of_the_methods": "Each of the defect's volumes and slopes has 3 methods. Of the 14 that aren't close to zero, they agree on every sign, and their range is a median 16% of the largest size.", "series_in_r²SCAN": {"hydrostatic_pressure": {"volume_change_%": [-1.5, 0.0, 1.5], "pressure_GPa": [1.01, 0.0, -0.94], "lowest_form": {"mean_distance_from_Ru_to_its_4_nearest_Zn_Å": [2.699, 2.705, 2.712]}, "saddle": {"mean_distance_from_Ru_to_its_3_nearest_Se_Å": [2.432, 2.435, 2.439]}, "barrier_eV": [1.818, 1.717, 1.615]}, "biaxial_strain_on_(0 0 1)_unless_another_is_named": {"strain_%": [-2.0, -1.0, 0.0, 1.0, 2.0], "stress_GPa": [-1.73, -0.84, 0.0, 0.78, 1.52], "volume_change_per_unit_strain": 0.83, "lowest_form": {"mean_distance_from_Ru_to_its_4_nearest_Zn_Å": [2.698, 2.701, 2.705, 2.709, 2.713]}, "saddle": {"plane": ["(0 0 1)", "(0 0 1)", null, "(1 0 0)", "(1 0 0)"], "mean_distance_from_Ru_to_its_3_nearest_Se_Å": [2.434, 2.434, 2.435, 2.44, 2.444]}, "barrier_eV": [1.783, 1.755, 1.717, 1.635, 1.545]}, "uniaxial_stress_along_[1 1 0]_unless_another_is_named": {"strain_%": [-1.0, 0.0, 1.0], "stress_GPa": [-0.83, 0.0, 0.8], "volume_change_per_unit_strain": 0.42, "lowest_form": {"mean_distance_from_Ru_to_its_4_nearest_Zn_Å": [2.703, 2.705, 2.707]}, "saddle": {"direction": ["[1 1 0]", null, "[1 -1 0]"], "mean_distance_from_Ru_to_its_3_nearest_Se_Å": [2.432, 2.435, 2.433]}, "barrier_eV": [1.699, 1.717, 1.658]}}, "run_times": ["r²SCAN relaxation and search for lower states of the perfect supercell, in the DFT code (256 atoms): 343 s on 32 vCPUs (Intel Xeon).", "r²SCAN relaxation and search for lower states, in the DFT code (257 atoms): 1,908 s on 32 vCPUs (AMD EPYC 9755).", "r²SCAN relaxations and searches for lower states under strain of the perfect supercell, in the DFT code, 5 runs (256 atoms): 743 to 1,732 s each on 32 vCPUs (AMD EPYC 9755, Intel Xeon 6975P-C).", "r²SCAN relaxations and searches for lower states under strain, in the DFT code (257 atoms): 11,616 s on 32 vCPUs (Intel Xeon 6975P-C).", "r²SCAN saddle search and search for lower states, in the DFT code (257 atoms): 13,251 s on 32 vCPUs (Intel Xeon 6975P-C).", "r²SCAN saddle searches and searches for lower states under strain, in the DFT code (257 atoms): 15,302 s on 32 vCPUs (AMD EPYC 9755).", "HSE06 relaxation and search for lower states of the perfect supercell, in the DFT code (256 atoms): 89 s on one H100.", "HSE06 relaxation and search for lower states, in the DFT code (257 atoms): 163 s on one H100.", "HSE06 saddle search and search for lower states, in the DFT code (257 atoms): 314 s on one H100.", "PBEsol relaxation and search for lower states of the perfect supercell, in the DFT code (256 atoms): 365 s on 32 vCPUs (AMD EPYC 9755).", "PBEsol relaxation and search for lower states, in the DFT code (257 atoms): 373 s on 32 vCPUs (Intel Xeon 6975P-C).", "PBEsol saddle search and search for lower states, in the DFT code (257 atoms): 3,549 s on 32 vCPUs (Intel Xeon 6975P-C)."]}